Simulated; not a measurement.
{"material": "Pa-3 PdAs₂(110) on Fm-3m Ni(110)", "family": "joints between two conductors", "design": {"substrate": "Ni", "film": "PdAs2", "fit": 1}, "method": "One abrupt interface between two stoichiometric slabs in vacuum, at 0 K, with the film strained to the substrate. Indices are on the axes of each space group's standard setting. Each crystal was relaxed beforehand in r²SCAN+rVV10 in VASP. The learned potential PET-MAD ranked its faces and endings, and with D3 chose the arrangement, and but for magnetic metals and some other magnets set the film's thinning and inner displacements and each slab's far face, which DFT holds as they are. r²SCAN+rVV10 in our DFT code (PAW, 480 eV, dipole correction) relaxed up to 6 Å on each side of the interface, and the same atoms of each slab alone, for up to three pairs of endings. The values are those of the pair with the highest work of separation less the cost of its two cuts, which is the potential's less what the bare slabs gain in DFT.", "check_against_measurements": {"summary": "The works were compared with published values for 30 pairs. The 6 pairs of solid elements, whose values rest on estimated surface energies, were 0.27 J/m² off (root mean square), but the 24 of a metal on a carbide, nitride or boride, mostly measured as liquid drops and then raised by 28% (the median by which the solid metals' calculated surface energies exceed their liquids' measured surface tensions), were 1.3 J/m² too high on average, and their differences hardly beat predicting none (1.15 against 1.26 J/m²). The work functions of 41 faces, nearly all of elements, were 0.31 eV off, and 0.11 eV too low on average. Works between other compounds, and the distance, are unchecked. About a fifth of the library was added after this comparison: most of its magnets, ordered alloys and semimetals, every crystal of over 24 atoms, and those with Pr, Nd or a noble gas.", "properties": {"work of separation": {"bar": "missed, with an error in a change of 1.18 J/m², against a bar of 0.45 and 1.44 for predicting no change", "least_change_taken_as_resolved": "1.45 J/m²"}, "contact potential": {"bar": "missed, with an error in a change of 0.41 eV, against a bar of 0.30 and 0.82 for predicting no change", "least_change_taken_as_resolved": "0.45 eV"}}}, "warnings": ["Nothing tests how far the two crystals would react in time, or whether this interface could be grown. Other faces, endings or oxygen contents can give very different values."], "caution": "Some of these results are doubtful; see the notes after them.", "substrate": {"formula": "Ni", "space_group": "Fm-3m", "lattice_lengths_A": [3.469, 3.469, 3.469], "face": "(110)", "cells_in_the_ending": 1, "outer_planes_before_relaxing": "Ni, Ni at 1.2 Å, Ni at 2.5 Å", "bare_work_function_eV": 4.33}, "film": {"formula": "PdAs2", "space_group": "Pa-3", "lattice_lengths_A": [6.01, 6.01, 6.01], "face": "(110)", "cells_in_the_ending": 1, "outer_planes_before_relaxing": "As, Pd₂As₂ at 1.0 Å, As₂ at 2.1 Å (the cut goes through a plane of As₂, and leaves it partly filled, with As)", "on_the_relaxed_bare_face": "each element's outermost atom lies at a depth of 0.0 Å for As and 1.1 Å for Pd", "note": "The lattice lengths are the unstrained crystal's, and the bare levels the strained film's.", "bare_work_function_eV": 4.84}, "fit": "1 cell of PdAs₂(110) on 6 of Ni(110), with [001] along [1-1-1], in 51.1 Å² and 96 atoms; the film is strained by +0.0% and +0.0% in the plane and +0.0% along its normal", "values": {"work_of_separation_J_per_m2": 3.31, "shortest_distance_across_A": 2.27, "contact_potential_eV": 0.5}, "standard_errors": {}, "definitions": {"work_of_separation_J_per_m2": "The energy to part the interface into two relaxed slabs, with the film still strained.", "shortest_distance_across_A": "The shortest distance between an atom of the substrate and one of the film.", "contact_potential_eV": "The film's work function less the substrate's, on the bare faces that join."}, "search": ["the learned potential PET-MAD, with D3's dispersion, relaxed 32 placings, and has a work of separation of 4.03 J/m² for this one", "PdAs₂ ends, before relaxing and in one cell of its face, in As, Pd₂As₂ at 1.0 Å, As₂ at 2.1 Å (the cut goes through a plane of As₂, and leaves it partly filled, with As)", "in the search, ferromagnetic Ni kept its bulk's structure throughout"], "other_endings": [], "bonding": "shortest distance across 2.27 Å (As–Ni, the film's atom first); contacts within 1.17 times their covalent radii and 0.7 Å of both atoms' shortest: As–Ni 31.3 per nm² at 2.27–2.61 Å, Pd–Ni 19.6 per nm² at 2.51–2.88 Å", "structure": {"cell_A": [[4.906, 3.469, 0.0], [-4.906, 6.938, 0.0], [0.0, 0.0, 38.4]], "symbols": "Ni Ni Ni Ni Ni Ni Ni Ni Ni Ni Ni Ni Ni Ni Ni Ni Ni Ni Ni Ni Ni Ni Ni Ni Ni Ni Ni Ni Ni Ni Ni Ni Ni Ni Ni Ni Ni Ni Ni Ni Ni Ni Ni Ni Ni Ni Ni Ni Ni Ni Ni Ni Ni Ni Ni Ni Ni Ni Ni Ni As Pd Pd As As As As Pd Pd As As As As Pd Pd As As As As Pd Pd As As As As Pd Pd As As As As Pd Pd As As As", "substrate_atoms": 60, "positions_from_the_learned_potential_A": [[-1.23, 5.2, 7.15], [2.45, 6.94, 8.38], [-1.23, 5.2, 9.6], [-2.45, 6.94, 10.83], [-1.23, 5.2, 12.06], [2.45, 6.94, 13.28], [-1.23, 5.2, 14.51], [2.45, 6.94, 15.74], [-1.23, 5.2, 16.96], [2.45, 6.94, 18.19], [-1.23, 8.67, 7.15], [-2.45, 6.94, 8.38], [-1.23, 8.67, 9.6], [2.45, 3.47, 10.83], [-1.23, 8.67, 12.06], [-2.45, 6.94, 13.28], [-1.23, 8.67, 14.51], [-2.45, 6.94, 15.74], [-1.23, 8.67, 16.96], [-2.45, 6.94, 18.19], [1.23, 1.73, 7.15], [0.0, 0.0, 8.38], [1.23, 1.73, 9.6], [-0.0, 3.47, 10.83], [1.23, 1.73, 12.06], [0.0, 0.0, 13.28], [1.23, 1.73, 14.51], [0.0, 0.0, 15.74], [1.23, 1.73, 16.96], [0.0, 0.0, 18.19], [1.23, 5.2, 7.15], [0.0, 3.47, 8.38], [1.23, 5.2, 9.6], [-0.0, 6.94, 10.83], [1.23, 5.2, 12.06], [0.0, 3.47, 13.28], [1.23, 5.2, 14.51], [0.0, 3.47, 15.74], [1.23, 5.2, 16.96], [0.0, 3.47, 18.19], [1.23, 8.67, 7.15], [0.0, 6.94, 8.38], [1.23, 8.67, 9.6], [0.0, 10.41, 10.83], [1.23, 8.67, 12.06], [0.0, 6.94, 13.28], [1.23, 8.67, 14.51], [0.0, 6.94, 15.74], [1.23, 8.67, 16.96], [0.0, 6.94, 18.19], [3.68, 5.2, 7.15], [2.45, 3.47, 8.38], [3.68, 5.2, 9.6], [2.45, 6.94, 10.83], [3.68, 5.2, 12.06], [2.45, 3.47, 13.28], [3.68, 5.2, 14.51], [2.45, 3.47, 15.74], [3.68, 5.2, 16.96], [2.45, 3.47, 18.19], [2.59, 5.73, 31.25], [-2.33, 8.64, 30.22], [0.44, 5.07, 30.23], [3.85, 3.82, 30.23], [-3.6, 6.63, 30.5], [-1.62, 3.86, 29.5], [-0.4, 7.27, 29.44], [-1.03, 1.74, 28.12], [-3.49, 5.21, 28.36], [1.37, 2.25, 28.22], [1.47, 4.65, 28.11], [-1.57, 6.56, 27.39], [-0.34, 9.97, 27.11], [0.17, 5.24, 26.09], [-2.25, 8.66, 26.13], [1.48, 7.39, 26.15], [-1.16, 3.12, 26.08], [-4.15, 7.35, 25.12], [1.99, 3.88, 24.97], [-3.49, 5.24, 23.98], [-1.05, 1.74, 24.0], [-1.03, 5.78, 23.97], [-1.06, 8.18, 23.95], [0.87, 3.02, 22.96], [2.07, 6.59, 22.92], [-2.34, 8.6, 21.79], [0.33, 5.28, 21.92], [3.87, 3.79, 21.83], [-3.67, 6.48, 21.83], [-1.24, 3.58, 21.17], [-0.57, 7.3, 20.62], [-1.03, 1.67, 19.77], [1.07, 8.76, 19.71], [1.46, 1.75, 19.35], [1.42, 5.15, 19.38], [-1.46, 5.21, 19.23]], "relaxed_positions_A": [[-1.23, 5.2, 7.15], [2.45, 6.94, 8.38], [-1.23, 5.2, 9.6], [-2.45, 6.94, 10.83], [-1.23, 5.2, 12.06], [2.45, 6.94, 13.27], [-1.23, 5.2, 14.48], [2.44, 6.92, 15.7], [-1.26, 5.18, 16.86], [2.39, 6.83, 18.15], [-1.23, 8.67, 7.15], [-2.45, 6.94, 8.38], [-1.23, 8.67, 9.6], [2.45, 3.47, 10.83], [-1.23, 8.67, 12.06], [-2.46, 6.94, 13.27], [-1.22, 8.66, 14.51], [-2.45, 6.95, 15.71], [-1.2, 8.66, 16.98], [-2.5, 7.0, 18.15], [1.23, 1.73, 7.15], [0.0, 0.0, 8.38], [1.23, 1.73, 9.6], [0.0, 3.47, 10.83], [1.23, 1.73, 12.06], [0.0, -0.01, 13.28], [1.23, 1.74, 14.49], [0.01, -0.0, 15.73], [1.23, 1.77, 16.91], [-0.01, 0.03, 18.12], [1.23, 5.2, 7.15], [0.0, 3.47, 8.38], [1.23, 5.2, 9.6], [0.0, 6.94, 10.83], [1.23, 5.2, 12.06], [-0.0, 3.47, 13.27], [1.22, 5.2, 14.49], [-0.01, 3.46, 15.7], [1.22, 5.17, 16.9], [0.03, 3.53, 18.24], [1.23, 8.67, 7.15], [0.0, 6.94, 8.38], [1.23, 8.67, 9.6], [0.0, 10.41, 10.83], [1.23, 8.67, 12.06], [-0.0, 6.94, 13.28], [1.22, 8.67, 14.52], [-0.0, 6.93, 15.76], [1.19, 8.64, 16.99], [-0.07, 6.84, 18.38], [3.68, 5.2, 7.15], [2.45, 3.47, 8.38], [3.68, 5.2, 9.6], [2.45, 6.94, 10.83], [3.68, 5.2, 12.06], [2.46, 3.47, 13.27], [3.68, 5.19, 14.5], [2.46, 3.46, 15.72], [3.69, 5.21, 16.94], [2.49, 3.45, 18.2], [2.63, 5.75, 31.29], [-2.29, 8.67, 30.26], [0.47, 5.09, 30.27], [3.89, 3.84, 30.27], [-3.56, 6.65, 30.54], [-1.59, 3.88, 29.54], [-0.36, 7.3, 29.48], [-0.99, 1.76, 28.16], [-3.46, 5.23, 28.4], [1.4, 2.27, 28.26], [1.5, 4.67, 28.15], [-1.53, 6.58, 27.43], [-0.31, 9.99, 27.15], [0.2, 5.26, 26.13], [-2.21, 8.68, 26.17], [1.51, 7.41, 26.19], [-1.12, 3.14, 26.12], [-4.11, 7.37, 25.16], [2.02, 3.9, 25.01], [-3.47, 5.26, 24.03], [-1.02, 1.77, 24.01], [-1.01, 5.79, 24.04], [-1.03, 8.2, 24.0], [0.9, 3.05, 23.02], [2.11, 6.63, 22.94], [-2.32, 8.62, 21.83], [0.34, 5.27, 21.98], [3.88, 3.83, 21.87], [-3.66, 6.5, 21.88], [-1.26, 3.66, 21.13], [-0.5, 7.31, 20.7], [-1.02, 1.68, 19.77], [1.03, 8.82, 19.73], [1.47, 1.76, 19.41], [1.41, 5.11, 19.46], [-1.55, 5.16, 19.14]], "largest_force_eV_per_A": 0.052}, "notes_on_the_results": {"warnings": ["The joined cell has rearranged, moving an atom of As in PdAs₂ by 1.5 Å, and another search could end elsewhere."]}, "run_times": ["structure search with the learned potential PET-MAD and D3 (96 atoms): 178 s on 16 vCPUs (AMD EPYC).", "r²SCAN+rVV10 relaxation of a slab in our DFT code, 3 runs (36 to 96 atoms): 195 to 2,312 s each on 16 vCPUs (AMD EPYC, Intel Xeon).", "r²SCAN+rVV10 single point of a slab in our DFT code (96 atoms): 1,391 s on 60 vCPUs (Intel Xeon).", "r²SCAN+rVV10 single point of a slab in our DFT code, 2 runs (36 to 60 atoms): 48 to 677 s each on 16 vCPUs (AMD EPYC, Intel Xeon).", "r²SCAN+rVV10 single point of a slab in our DFT code, with no result as it stopped with an error, 2 runs: 1,928 to 2,661 s each on 16 vCPUs (Intel Xeon)."]}